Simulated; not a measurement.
{"material": "amorphous Ta₇₂Hf₁₅Zr₁₃ oxide", "family": "amorphous high-κ oxides", "design": {"base": "Ta", "second": "Hf", "second_percent": 15, "third": "Zr", "third_percent": 13, "fourth": null, "fourth_percent": 0, "nitrogen": 0}, "nominal_atomic_percent": {"Hf": 4.46, "O": 70.24, "Ta": 21.43, "Zr": 3.87}, "method": "One cell of this glass, which learned potentials quenched from the melt and DFT then relaxed. One cell's values scatter about the glass's. Springs kept the hot anions from pairing. So fast a quench leaves more disorder than a real glass has, and the composition may really crystallise or unmix. VASP then calculated the cells in r²SCAN+rVV10 at one k-point, without spin. A learned potential proposes how the ions follow a strain or a field, and directions in which it slides are pinned. That can leave one cell's modulus a fifth too high. The moduli are Voigt's averages, an upper bound. Neighbours are counted within 1.32 times the cation's usual distance to its three nearest anions, and their means are over the cations. The mean bond length averages each kind of bond's median. The formation energy is from the elements' crystals and molecules, with no correction. The electrons' responses are plain r²SCAN's. The spectrum is of independent electrons on a finer mesh, with the empty bands raised by HSE06's shift. Tauc's line is fitted where α is 30,000 to 200,000 per cm, and no gap is given where it ends well below the cells' lowest transitions. The index is at 633 nm, from ε∞ in a finite field, with that spectrum's dispersion.", "check_against_measurements": {"summary": "Against measurements on dense films and bulk glasses of oxides and oxynitrides, this method's mean error, and its root-mean-square error in a change, were: density 1% low and 5% (45 cases); Young's modulus 18% low and 21% (29 cases); index 1% high and 3% (34 cases); dielectric constant κ 3% low and 37% (76 cases); Tauc gap 13% low and 23% (31 cases, and 1 with no value). Over amorphous materials of all sorts, they were 1% high and 2% for 50 bond lengths, and 1% high and 13% for 53 coordination numbers. No formation energy or thermal conductivity was compared.", "properties": {"density": {"bar": "met", "least_change_taken_as_resolved": "12%"}, "Young's modulus": {"bar": "missed, with an error in a change of 21% (23% among films), against a bar of 11% and 64% for predicting no change", "least_change_taken_as_resolved": "26%"}, "refractive index": {"bar": "missed, with an error in a change of 4.1% among films, against a bar of 3.5% and 19% for predicting no change", "least_change_taken_as_resolved": "7%"}, "dielectric constant κ": {"bar": "missed, with an error in a change of 37% (45% among films), against a bar of 15% and 90% for predicting no change", "least_change_taken_as_resolved": "57%"}, "Tauc gap": {"bar": "missed, with an error in a change of 23%, against a bar of 9% and 39% for predicting no change", "least_change_taken_as_resolved": "26%"}, "mean bond length": {"bar": "missed, with an error in a change of 2.7% among films, against a bar of 2% and 22% for predicting no change", "least_change_taken_as_resolved": "4%"}, "mean coordination number": {"bar": "missed, with an error in a change of 13% (15% among films), against a bar of 10% and 69% for predicting no change", "least_change_taken_as_resolved": "17%"}}}, "atoms_in_the_cell": {"Hf": 4, "O": 71, "Ta": 22, "Zr": 4}, "density_g_per_cm3": 7.635, "youngs_modulus_gpa": 121.182, "mean_coordination": 6.0, "mean_bond_length_angstrom": 2.012, "formation_energy_ev_per_atom": -3.208, "static_dielectric_constant": 19.912, "refractive_index": 2.127, "tauc_gap_ev": 4.686, "bulk_modulus_gpa": 97.415, "shear_modulus_gpa": 46.873, "electronic_dielectric_constant": 4.346, "hse06_gap_between_levels_at_gamma_ev": 4.692, "failures": [], "structure_from_the_learned_potential": {"cubic_cell_side_angstrom": 11.107, "positions_angstrom": {"Hf": [[2.492, 9.725, 0.882], [9.132, 2.88, 7.385], [7.834, 10.754, 2.065], [5.462, 5.188, 3.314]], "O": [[4.027, 2.237, 0.813], [6.138, 5.515, 9.194], [9.035, 3.11, 5.389], [10.001, 0.683, 7.309], [7.511, 6.872, 5.74], [2.311, 6.62, 1.247], [9.495, 7.152, 4.259], [3.254, 6.787, 8.639], [1.83, 8.402, 10.383], [0.52, 7.454, 7.917], [10.343, 4.957, 8.879], [2.289, 5.922, 5.807], [5.69, 2.727, 6.399], [7.748, 1.214, 0.509], [5.259, 1.098, 10.007], [5.846, 0.284, 1.92], [0.138, 3.042, 7.231], [6.363, 2.922, 2.531], [4.269, 6.733, 4.082], [0.239, 1.526, 3.542], [7.412, 7.29, 10.797], [9.92, 2.589, 1.148], [4.342, 0.509, 6.981], [1.831, 1.689, 8.753], [4.141, 9.552, 1.927], [6.502, 10.643, 7.837], [6.861, 6.872, 3.337], [6.109, 5.509, 1.406], [8.989, 9.108, 2.875], [3.085, 8.506, 6.577], [0.723, 8.783, 1.514], [5.101, 9.474, 5.27], [0.158, 9.796, 4.007], [10.121, 2.472, 9.551], [7.743, 1.334, 6.555], [7.748, 2.398, 8.871], [6.667, 3.378, 10.954], [5.089, 5.458, 7.011], [10.618, 5.529, 6.192], [3.755, 9.52, 8.725], [8.437, 7.215, 8.34], [0.983, 5.378, 10.602], [3.933, 5.047, 10.499], [8.543, 9.754, 0.375], [0.716, 3.933, 4.41], [8.344, 1.041, 3.347], [1.764, 0.028, 2.014], [8.271, 4.874, 7.163], [3.857, 4.649, 2.188], [5.907, 8.08, 7.581], [2.158, 3.135, 10.723], [2.177, 4.52, 8.101], [5.71, 0.897, 4.491], [1.141, 3.995, 1.825], [10.297, 7.678, 10.248], [8.271, 9.497, 5.743], [4.324, 3.01, 8.726], [6.985, 4.412, 4.488], [8.719, 4.683, 10.981], [1.481, 0.465, 5.826], [2.864, 9.429, 4.066], [2.641, 2.901, 6.066], [9.518, 4.431, 3.181], [3.378, 0.763, 3.996], [1.172, 7.341, 3.953], [1.113, 10.089, 8.139], [8.868, 9.789, 8.701], [2.75, 0.034, 10.632], [6.626, 9.605, 3.338], [4.525, 3.538, 4.278], [10.531, 6.714, 1.736]], "Ta": [[2.672, 4.766, 0.855], [2.837, 7.567, 4.853], [2.231, 8.333, 8.482], [8.671, 8.528, 10.134], [4.214, 2.113, 5.325], [0.816, 0.651, 7.504], [8.324, 10.67, 7.124], [1.416, 0.069, 3.844], [10.101, 6.364, 7.811], [6.705, 6.402, 7.407], [1.346, 4.303, 6.059], [10.78, 8.131, 3.099], [4.799, 9.724, 7.155], [5.886, 1.987, 1.021], [3.413, 1.688, 10.146], [7.755, 8.195, 4.17], [6.962, 5.409, 10.94], [4.021, 4.984, 8.6], [0.649, 7.039, 0.355], [10.869, 3.223, 2.751], [4.726, 10.383, 3.574], [8.691, 2.738, 10.815]], "Zr": [[0.778, 3.608, 9.318], [7.26, 2.284, 4.462], [8.79, 5.162, 4.938], [5.965, 1.66, 8.09]]}}, "structure_relaxed_by_dft": {"cubic_cell_side_angstrom": 11.045, "positions_angstrom": {"Hf": [[2.485, 9.621, 0.86], [9.092, 2.901, 7.36], [7.831, 10.701, 2.048], [5.463, 5.117, 3.307]], "O": [[3.991, 2.224, 0.858], [6.053, 5.49, 9.129], [9.018, 3.107, 5.367], [9.949, 0.681, 7.228], [7.465, 6.869, 5.708], [2.302, 6.616, 1.209], [9.503, 7.142, 4.295], [3.225, 6.752, 8.602], [1.769, 8.357, 10.306], [0.538, 7.411, 7.838], [10.237, 4.86, 8.808], [2.301, 5.919, 5.782], [5.638, 2.714, 6.38], [7.709, 1.209, 0.512], [5.251, 1.103, 10.001], [5.829, 0.282, 1.929], [0.157, 2.985, 7.192], [6.338, 2.951, 2.535], [4.33, 6.699, 4.067], [0.26, 1.551, 3.536], [7.296, 7.302, 10.757], [9.882, 2.583, 1.123], [4.313, 0.499, 6.933], [1.844, 1.69, 8.718], [4.15, 9.468, 1.88], [6.472, 10.586, 7.806], [6.968, 6.719, 3.307], [6.012, 5.501, 1.394], [8.975, 9.073, 2.862], [3.063, 8.489, 6.541], [0.681, 8.736, 1.478], [5.105, 9.367, 5.221], [0.18, 9.744, 4.011], [10.068, 2.402, 9.483], [7.692, 1.368, 6.54], [7.701, 2.419, 8.834], [6.617, 3.376, 10.9], [5.022, 5.4, 6.942], [10.528, 5.505, 6.209], [3.762, 9.459, 8.706], [8.326, 7.157, 8.32], [0.952, 5.325, 10.531], [3.933, 5.008, 10.474], [8.589, 9.706, 0.37], [0.632, 3.99, 4.396], [8.329, 1.046, 3.332], [1.735, 11.043, 1.965], [8.17, 4.855, 7.137], [3.799, 4.623, 2.243], [5.856, 8.018, 7.542], [2.125, 3.097, 10.714], [2.129, 4.496, 8.058], [5.705, 0.858, 4.49], [1.097, 4.025, 1.839], [10.201, 7.521, 10.087], [8.227, 9.46, 5.676], [4.281, 2.986, 8.687], [6.929, 4.379, 4.56], [8.655, 4.691, 10.901], [1.539, 0.452, 5.783], [2.869, 9.392, 4.027], [2.596, 2.9, 5.997], [9.359, 4.41, 3.117], [3.388, 0.764, 3.91], [1.236, 7.286, 3.878], [1.114, 10.062, 8.092], [8.832, 9.732, 8.636], [2.748, 0.001, 10.564], [6.604, 9.497, 3.255], [4.517, 3.474, 4.251], [10.439, 6.664, 1.728]], "Ta": [[2.658, 4.748, 0.87], [2.878, 7.534, 4.812], [2.201, 8.326, 8.419], [8.601, 8.476, 10.063], [4.173, 2.061, 5.305], [0.823, 0.698, 7.434], [8.283, 10.627, 7.066], [1.43, 0.082, 3.799], [10.024, 6.351, 7.832], [6.658, 6.316, 7.344], [1.323, 4.317, 6.039], [10.752, 8.089, 3.094], [4.787, 9.635, 7.118], [5.851, 1.982, 1.029], [3.386, 1.674, 10.116], [7.732, 8.144, 4.133], [6.885, 5.407, 10.879], [3.981, 4.973, 8.55], [0.604, 6.989, 0.336], [10.769, 3.226, 2.745], [4.726, 10.306, 3.534], [8.635, 2.741, 10.739]], "Zr": [[0.764, 3.566, 9.293], [7.227, 2.282, 4.473], [8.749, 5.168, 4.879], [5.919, 1.65, 8.055]]}}, "run_times": ["melt and quench on the learned potential PET-MAD-S 1.6, 6 runs (101 to 104 atoms): 7,560 to 8,219 s each on 4 vCPUs (AMD EPYC).", "r²SCAN+rVV10 relaxation in VASP, 6 runs (101 to 104 atoms): 280 to 1,608 s each on 16 vCPUs (AMD EPYC, Intel Xeon).", "r²SCAN response to a field in VASP, 4 runs (101 to 104 atoms): 1,202 to 1,529 s each on 16 vCPUs (Intel Xeon).", "r²SCAN+rVV10 force constants in VASP, 4 runs (101 to 104 atoms): 557 to 883 s each on 16 vCPUs (AMD EPYC, Intel Xeon).", "r²SCAN+rVV10 elastic constants in VASP, 6 runs (101 to 104 atoms): 881 to 1,257 s each on 16 vCPUs (AMD EPYC, Intel Xeon).", "HSE06 levels in VASP, 4 runs (101 to 104 atoms): 236 to 332 s each on 16 vCPUs (AMD EPYC, Intel Xeon).", "r²SCAN optical spectrum in VASP, 4 runs (101 to 104 atoms): 608 to 1,270 s each on 16 vCPUs (AMD EPYC, Intel Xeon)."]}